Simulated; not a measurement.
{"formula": "Ac2UO6", "space_group": "Immm", "property": "band gap", "method": {"name": "HSE06, without phonons or spin–orbit coupling, but for the values that name the coupling", "program": "dft", "known_error": "In our three tests on gaps that end in an empty f level, HSE06 without spin–orbit coupling lay 0 to 1.1 eV above the measured optical gap."}, "notes": ["HSE06's band edges were sought on its k-mesh, at points where the ground state's bands lie at or near their edges, and where its own levels pointed to a narrower gap. So a place that symmetry doesn't fix is usually taken from those bands, and is only rough.", "The change that spin–orbit coupling makes to the gap is from HSE06 made self-consistent with it.", "Coordinates of k are in the reciprocal axes of the conventional cell."], "values": {"band_gap_eV": 3.11, "gap_type": "indirect", "valence_top_at": "near k = (0.33, 0, 1)", "conduction_bottom_at": "zone-boundary point k = (0.5, 0, 0.5)", "least_direct_gap_eV": 3.19, "least_direct_gap_at": "near k = (0.42, 0.06, 0.95)", "band_gap_with_spin_orbit_eV": 2.9, "least_direct_gap_with_spin_orbit_eV": 3.0}, "structure": {"cell": {"a": 4.047, "b": 5.732, "c": 11.775}, "sites": [["Ac", "4i", 0, 0, 0.3375], ["U", "2a", 0, 0, 0], ["O", "4h", 0, 0.2849, 0.5], ["O", "8l", 0, 0.2277, 0.1445]], "relaxed_in": "r²SCAN", "starting_structure": "a calculated one from the Alexandria database"}, "ground_state": {"method": "r²SCAN", "program": "dft", "energy_above_hull_meV_per_atom": 0, "band_gap_eV": 1.9, "band_gap_with_spin_orbit_eV": 1.75, "magnetic_order": "none"}, "run_times": {"this_property": ["HSE06 single point with band energies, 2 runs (9 atoms): 80 s (32 k-points, bands at 4 k-points) and 2.9 min (72 k-points, bands at 5 k-points) on 16 vCPUs (AMD EPYC).", "HSE06+SOC single point with band energies (9 atoms, 32 k-points, bands at 4 k-points): 6.0 min on 32 vCPUs (AMD EPYC).", "Together these used 4.3 vCPU-hours."]}}